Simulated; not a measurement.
{"material": "amorphous Mg₀.₈Ga₀.₂O₁.₁ on monolayer WSe₂", "family": "amorphous insulators on monolayer channels", "design": {"channel": "WSe2", "host": "Mg", "guest": "Ga", "share": 0.2, "nitrogen": 0}, "what": "one cell of amorphous Mg₀.₈Ga₀.₂O₁.₁", "formula": "Ga12Mg48O66", "method": "Quenched from the melt with the learned potential PET-MAD, which also gave the vibrations, and relaxed with its cell in r²SCAN (our DFT code). The gap with vibrations is from one snapshot, so its difference from the gap at rest is noisy. A gap is at Γ. It passes over one filled level for every 20 anions, and up to as many empty ones that are spread over fewer than ten atoms. The optical permittivity is from r²SCAN in VASP.", "check_against_measurements": {"summary": "This method failed its check, against 20 barriers for holes by photoemission on MoS₂ and WS₂ of one or more layers. A change of insulator was 1.31 eV off (root mean square), where 0.5 was allowed and predicting no change gives 1.28. The values were 1.0 eV off, and the worst, one each of TiO₂ and ZnO, 2.5 eV. Three changes of channel on silica were 0.95 eV off, against 0.57. Six conduction edges by internal photoemission were from 0.4 eV too low to 1.4 eV too high. These figures are from before hydrogen was tethered to the anions in the melt. The channel's gap, which the barrier for electrons subtracts, is unchecked, as are the density, the permittivity and the bonds.", "properties": {}}, "caveats": ["By our own rule, a cell is partly crystallised if its cations' strongest Bragg peak is over half a perfect crystal's. Glassy ones have 0.15 to 0.4 of it, and some lie between.", "The hybrid's gaps of these glasses can miss those of real films by about 2 eV either way. Silica's is 9.9 eV against a measured 8.9 (Afanas'ev and Stesmans, 2000)."], "quench_ps": 13.8, "partly_crystallised": false, "density_g_cm3": 3.408, "optical_permittivity_zz": 2.995, "gap_ev": {"r2scan": 3.032, "hse06": 4.053, "dielectric_dependent_pbe0": 5.588, "dielectric_dependent_pbe0_with_vibrations": 5.386}, "cations": {"Ga": {"anions_around": 4.25, "median_bond_angstrom": 1.876}, "Mg": {"anions_around": 4.562, "median_bond_angstrom": 2.02}}, "largest_force_left_ev_angstrom": 0.014, "structure_from_learned_potential": {"lattice_angstrom": [[11.442, 0.0, 0.0], [0.0, 11.442, 0.0], [0.0, 0.0, 11.442]], "sites_fractional": [["Mg", 0.8988, 0.1834, 0.9348], ["O", 0.5991, 0.7427, 0.9894], ["O", 0.9844, 0.8871, 0.47], ["O", 0.0899, 0.59, 0.5062], ["O", 0.3254, 0.2227, 0.6932], ["O", 0.5717, 0.3587, 0.7501], ["O", 0.3924, 0.6064, 0.5154], ["Mg", 0.4677, 0.1687, 0.2169], ["O", 0.0022, 0.1091, 0.5319], ["Mg", 0.0172, 0.8915, 0.0944], ["O", 0.7718, 0.9333, 0.8934], ["O", 0.409, 0.013, 0.1871], ["O", 0.9067, 0.9415, 0.2236], ["O", 0.7909, 0.1733, 0.5961], ["Mg", 0.0984, 0.424, 0.5581], ["O", 0.1837, 0.0168, 0.825], ["Mg", 0.0355, 0.3532, 0.1061], ["Mg", 0.8021, 0.3936, 0.3677], ["Mg", 0.4784, 0.4255, 0.8832], ["Mg", 0.2084, 0.8519, 0.7581], ["O", 0.7433, 0.9422, 0.6392], ["Mg", 0.5163, 0.6985, 0.6066], ["Mg", 0.2187, 0.3346, 0.7602], ["Ga", 0.2381, 0.6204, 0.5664], ["Mg", 0.2854, 0.3426, 0.3052], ["Mg", 0.7471, 0.0091, 0.2334], ["Mg", 0.1888, 0.7834, 0.2736], ["Mg", 0.4162, 0.5948, 0.3394], ["O", 0.8192, 0.4067, 0.7401], ["Ga", 0.6801, 0.0533, 0.9598], ["Ga", 0.9315, 0.2493, 0.6026], ["Mg", 0.7605, 0.4961, 0.0627], ["Mg", 0.8555, 0.0053, 0.5268], ["O", 0.6764, 0.3395, 0.4756], ["Mg", 0.9779, 0.3874, 0.824], ["Mg", 0.1217, 0.1272, 0.9365], ["Ga", 0.4738, 0.6791, 0.0667], ["O", 0.3471, 0.1894, 0.3443], ["O", 0.108, 0.0942, 0.3147], ["O", 0.5026, 0.8445, 0.5035], ["Mg", 0.3294, 0.8868, 0.5332], ["O", 0.4435, 0.4273, 0.3037], ["Ga", 0.1127, 0.9988, 0.451], ["O", 0.9425, 0.0994, 0.7881], ["Mg", 0.4882, 0.8598, 0.8665], ["O", 0.7736, 0.6662, 0.8398], ["Ga", 0.3076, 0.2949, 0.0367], ["O", 0.3936, 0.8261, 0.0229], ["O", 0.9302, 0.2467, 0.2208], ["O", 0.2558, 0.1446, 0.0336], ["Mg", 0.5407, 0.4353, 0.1545], ["Mg", 0.2981, 0.2199, 0.5129], ["O", 0.7108, 0.3965, 0.2071], ["Ga", 0.7841, 0.2689, 0.1427], ["Ga", 0.6668, 0.1576, 0.4787], ["O", 0.2158, 0.7211, 0.859], ["O", 0.5335, 0.0006, 0.9612], ["O", 0.4583, 0.2959, 0.0938], ["Mg", 0.8677, 0.575, 0.739], ["Mg", 0.7075, 0.3472, 0.8649], ["O", 0.9415, 0.3497, 0.4726], ["Mg", 0.0036, 0.5613, 0.3622], ["Mg", 0.3113, 0.0631, 0.7273], ["Mg", 0.2938, 0.5698, 0.8447], ["O", 0.221, 0.0366, 0.573], ["O", 0.8358, 0.5554, 0.386], ["O", 0.1801, 0.3304, 0.4399], ["Mg", 0.7765, 0.077, 0.7391], ["Mg", 0.0698, 0.0413, 0.6896], ["Ga", 0.7707, 0.6452, 0.4966], ["Mg", 0.2423, 0.7464, 0.0235], ["O", 0.7597, 0.7719, 0.3847], ["O", 0.3514, 0.587, 0.0242], ["O", 0.6392, 0.878, 0.221], ["Mg", 0.6901, 0.7111, 0.2251], ["Mg", 0.9922, 0.0913, 0.191], ["O", 0.3938, 0.919, 0.7228], ["O", 0.5905, 0.197, 0.3323], ["Ga", 0.527, 0.3313, 0.4021], ["O", 0.1822, 0.8789, 0.125], ["Mg", 0.9485, 0.9398, 0.8704], ["O", 0.9969, 0.4889, 0.2049], ["O", 0.0267, 0.8684, 0.7296], ["Mg", 0.6255, 0.8903, 0.3966], ["Mg", 0.6061, 0.6372, 0.8455], ["O", 0.5564, 0.1045, 0.5876], ["O", 0.7334, 0.1194, 0.1064], ["Mg", 0.0425, 0.2408, 0.3837], ["O", 0.1083, 0.634, 0.0529], ["Mg", 0.7597, 0.8002, 0.7273], ["O", 0.5395, 0.6239, 0.2067], ["O", 0.5855, 0.7848, 0.7405], ["Mg", 0.5613, 0.9372, 0.6411], ["O", 0.8653, 0.6968, 0.6151], ["O", 0.2694, 0.6363, 0.2682], ["Mg", 0.4201, 0.4753, 0.6328], ["Mg", 0.3072, 0.9842, 0.0524], ["O", 0.4566, 0.5699, 0.778], ["O", 0.3089, 0.3855, 0.898], ["O", 0.2102, 0.3687, 0.1494], ["O", 0.7274, 0.1762, 0.8694], ["O", 0.9542, 0.7982, 0.9747], ["O", 0.8337, 0.3459, 0.0041], ["O", 0.4381, 0.3368, 0.5339], ["Mg", 0.4927, 0.2379, 0.6653], ["Mg", 0.6856, 0.4167, 0.6289], ["O", 0.8122, 0.6528, 0.1135], ["Mg", 0.7809, 0.7681, 0.9748], ["Ga", 0.9081, 0.8297, 0.3397], ["O", 0.9921, 0.0515, 0.0233], ["Ga", 0.9726, 0.6336, 0.1374], ["O", 0.6159, 0.4748, 0.9731], ["O", 0.0493, 0.2843, 0.9424], ["O", 0.6454, 0.582, 0.5765], ["Mg", 0.5197, 0.9135, 0.1095], ["O", 0.2124, 0.7733, 0.6016], ["O", 0.7373, 0.027, 0.4029], ["Mg", 0.0515, 0.6846, 0.8914], ["O", 0.2349, 0.9046, 0.3837], ["Mg", 0.2773, 0.0441, 0.2885], ["Mg", 0.0272, 0.7612, 0.5944], ["O", 0.0576, 0.313, 0.6863], ["O", 0.0156, 0.5472, 0.8095], ["Mg", 0.2247, 0.5387, 0.1375], ["O", 0.2457, 0.4896, 0.6718], ["O", 0.0135, 0.7246, 0.2742]]}, "structure_after_r2scan": {"lattice_angstrom": [[11.379, -0.059, -0.252], [-0.059, 11.656, 0.182], [-0.252, 0.182, 11.247]], "sites_fractional": [["Mg", 0.8945, 0.1892, 0.9307], ["O", 0.5955, 0.74, 0.9838], ["O", 0.986, 0.8843, 0.4749], ["O", 0.0998, 0.5757, 0.4712], ["O", 0.3264, 0.2104, 0.6872], ["O", 0.5646, 0.3668, 0.7572], ["O", 0.393, 0.6057, 0.5077], ["Mg", 0.464, 0.1744, 0.2149], ["O", 0.007, 0.1022, 0.535], ["Mg", 0.0156, 0.8966, 0.108], ["O", 0.7699, 0.9412, 0.9067], ["O", 0.4051, 0.0238, 0.1748], ["O", 0.9018, 0.9454, 0.2288], ["O", 0.796, 0.1661, 0.5924], ["Mg", 0.0944, 0.4183, 0.54], ["O", 0.2034, 0.0133, 0.8509], ["Mg", 0.0193, 0.3615, 0.0977], ["Mg", 0.7961, 0.3932, 0.3789], ["Mg", 0.4736, 0.4346, 0.8995], ["Mg", 0.2244, 0.8475, 0.7574], ["O", 0.7515, 0.9374, 0.6432], ["Mg", 0.5147, 0.6935, 0.6119], ["Mg", 0.2273, 0.3293, 0.7441], ["Ga", 0.2374, 0.6121, 0.5534], ["Mg", 0.2817, 0.3402, 0.2986], ["Mg", 0.7418, 0.0057, 0.236], ["Mg", 0.1961, 0.7876, 0.2746], ["Mg", 0.4204, 0.5969, 0.3327], ["O", 0.8195, 0.4145, 0.752], ["Ga", 0.6748, 0.0581, 0.9608], ["Ga", 0.9402, 0.2361, 0.5995], ["Mg", 0.7783, 0.4962, 0.0879], ["Mg", 0.8563, 0.0027, 0.526], ["O", 0.6747, 0.3469, 0.4879], ["Mg", 0.9906, 0.3955, 0.8141], ["Mg", 0.1126, 0.1316, 0.9349], ["Ga", 0.4742, 0.6798, 0.0701], ["O", 0.3417, 0.1872, 0.3383], ["O", 0.1049, 0.0894, 0.3175], ["O", 0.5017, 0.8425, 0.5055], ["Mg", 0.3297, 0.8764, 0.5385], ["O", 0.4383, 0.4304, 0.3008], ["Ga", 0.1156, 0.9926, 0.4544], ["O", 0.9493, 0.0948, 0.7897], ["Mg", 0.4937, 0.8481, 0.8694], ["O", 0.7814, 0.6706, 0.8445], ["Ga", 0.2949, 0.3022, 0.0354], ["O", 0.3953, 0.8208, 0.0303], ["O", 0.9309, 0.2444, 0.2226], ["O", 0.2399, 0.1558, 0.0491], ["Mg", 0.5379, 0.4443, 0.1498], ["Mg", 0.3068, 0.2251, 0.5056], ["O", 0.7071, 0.3892, 0.217], ["Ga", 0.7772, 0.2664, 0.1506], ["Ga", 0.662, 0.1522, 0.4845], ["O", 0.2298, 0.7217, 0.8672], ["O", 0.5283, 0.9992, 0.9505], ["O", 0.452, 0.3046, 0.0893], ["Mg", 0.869, 0.5772, 0.7477], ["Mg", 0.7068, 0.3536, 0.8765], ["O", 0.9415, 0.3384, 0.4671], ["Mg", 0.9923, 0.5661, 0.3347], ["Mg", 0.3189, 0.0541, 0.7332], ["Mg", 0.2905, 0.5699, 0.8362], ["O", 0.2103, 0.0012, 0.5962], ["O", 0.8343, 0.5526, 0.3873], ["O", 0.1796, 0.3228, 0.434], ["Mg", 0.7734, 0.0741, 0.7391], ["Mg", 0.0733, 0.0264, 0.6999], ["Ga", 0.7743, 0.6416, 0.4953], ["Mg", 0.2388, 0.7589, 0.0362], ["O", 0.7632, 0.7715, 0.3862], ["O", 0.3826, 0.5578, 0.0201], ["O", 0.6333, 0.8776, 0.2205], ["Mg", 0.6892, 0.7164, 0.2249], ["Mg", 0.9869, 0.0939, 0.1898], ["O", 0.3951, 0.9087, 0.7227], ["O", 0.5842, 0.2036, 0.3422], ["Ga", 0.5294, 0.3391, 0.4045], ["O", 0.1837, 0.8916, 0.1269], ["Mg", 0.9428, 0.9397, 0.8815], ["O", 0.9591, 0.5015, 0.1717], ["O", 0.0349, 0.8576, 0.7519], ["Mg", 0.6231, 0.8835, 0.3977], ["Mg", 0.6121, 0.6301, 0.8531], ["O", 0.5629, 0.1029, 0.606], ["O", 0.7179, 0.1222, 0.113], ["Mg", 0.0402, 0.234, 0.3789], ["O", 0.1149, 0.6374, 0.0487], ["Mg", 0.7604, 0.7883, 0.7166], ["O", 0.5467, 0.6234, 0.2128], ["O", 0.5903, 0.7819, 0.7408], ["Mg", 0.5639, 0.9318, 0.6447], ["O", 0.8725, 0.6944, 0.6159], ["O", 0.2895, 0.6591, 0.2341], ["Mg", 0.4242, 0.4728, 0.6334], ["Mg", 0.2976, 0.9985, 0.0306], ["O", 0.4565, 0.5746, 0.7725], ["O", 0.3006, 0.3848, 0.8897], ["O", 0.1999, 0.3805, 0.1445], ["O", 0.7259, 0.178, 0.8646], ["O", 0.9559, 0.7935, 0.9901], ["O", 0.8303, 0.3398, 0.014], ["O", 0.4398, 0.3364, 0.5356], ["Mg", 0.4975, 0.2374, 0.6748], ["Mg", 0.6832, 0.4237, 0.6381], ["O", 0.8038, 0.6661, 0.1162], ["Mg", 0.7708, 0.7742, 0.9761], ["Ga", 0.9115, 0.8263, 0.3403], ["O", 0.987, 0.0505, 0.0246], ["Ga", 0.9695, 0.6568, 0.1103], ["O", 0.627, 0.479, 0.9788], ["O", 0.0407, 0.286, 0.9407], ["O", 0.6496, 0.5867, 0.58], ["Mg", 0.5099, 0.922, 0.11], ["O", 0.2097, 0.7567, 0.6033], ["O", 0.7268, 0.0245, 0.4056], ["Mg", 0.0587, 0.6994, 0.8795], ["O", 0.2379, 0.9071, 0.3853], ["Mg", 0.2696, 0.0447, 0.2721], ["Mg", 0.0299, 0.7647, 0.6052], ["O", 0.0603, 0.3138, 0.6826], ["O", 0.0281, 0.5566, 0.8031], ["Mg", 0.2402, 0.5419, 0.1208], ["O", 0.2476, 0.4829, 0.6606], ["O", 0.0155, 0.7333, 0.2628]]}, "run_times": ["r²SCAN and HSE06 on the channel in our DFT code, 2 runs (3 to 12 atoms): 24 to 45 s each on 16 vCPUs (AMD EPYC, Intel Xeon).", "melt, quench and vibrations of the glass with PET-MAD, 6 runs (126 atoms): 2,726 to 3,379 s each on 4 vCPUs (AMD EPYC).", "r²SCAN relaxation of the glass in our DFT code, 6 runs (126 atoms): 96 to 227 s each on 16 vCPUs (AMD EPYC).", "levels of the glass in our DFT code, once with HSE06 and twice with dielectric-dependent PBE0, 6 runs (126 atoms): 321 to 551 s each on 16 vCPUs (AMD EPYC).", "melt and quench of the film with PET-MAD, 16 runs (159 atoms): 1,903 to 3,832 s each on 4 vCPUs (AMD EPYC).", "relaxation of the sheet on the film with PET-MAD and D3, 16 runs (195 atoms): 452 to 760 s each on 4 vCPUs (AMD EPYC).", "r²SCAN+rVV10 relaxation of the stack in our DFT code, 16 runs (195 atoms): 82 to 324 s each on 16 vCPUs (AMD EPYC, Intel Xeon)."]}